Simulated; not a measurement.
{"formula": "V3Cr", "space_group": "R-3m", "property": "Bader charges", "method": {"name": "r²SCAN, with Bader's analysis of the density", "program": "our DFT code", "known_error": "In our tests on over 100 crystals, our DFT code's and VASP's mean charges of an element differed by 0.01 e in the median, and by about 0.3 e at most, in perchlorates, where our DFT code's match a calculation with all the electrons."}, "notes": ["Sites are numbered by element in the order of the structure's list, and are given only where an element's atoms differ by 0.05 e or more.", "A Bader charge is not an oxidation state: in a salt it's usually smaller, and in an alloy it also counts how the atoms share the space.", "Our own script averages the atoms' charges, and gives any maximum of the density on a bond between two like atoms of a non-metal or metalloid to those atoms.", "Electrons between the atoms, as in an electride, count as an atom's unless the density has a maximum there.", "The remaining notes are on the crystal's structure and ground state.", "r²SCAN puts the magnetic metals Cr, Fe and Co too low in energy beside many of their compounds, so one that has been made can seem unstable, most of all where that element is among its competing phases.", "r²SCAN can give a metal moments that are too large, or that the real one lacks, and can choose the wrong order."], "caution": "The crystal's structure or ground state is in some doubt; see the notes after the results.", "structure": {"cell": {"a": 4.081, "c": 10.854}, "sites": [["V", "3a", 0, 0, 0], ["V", "6c", 0, 0, 0.2508], ["Cr", "3b", 0, 0, 0.5]], "relaxed_in": "r²SCAN", "starting_structure": "a calculated one from the Alexandria database"}, "values": {"mean_charges_e": {"V": 0.19, "Cr": -0.58}, "charges_of_unlike_sites_e": {"V1": 0.11, "V2": 0.23}, "mean_basin_volumes_Å3": {"V": 12.5, "Cr": 14.7}}, "ground_state": {"method": "r²SCAN", "program": "our DFT code", "energy_above_hull_meV_per_atom": 13, "magnetic_order": "antiferromagnetic"}, "notes_on_the_results": {"notes": ["The remaining notes are on the crystal's structure and ground state.", "The crystal's relaxation began in space group Fm-3m with 4 atoms in the primitive cell, and didn't keep that symmetry.", "Against the structure on which the magnetic orders were first compared, the lowest one's relaxation strains the crystal by up to 6.1%."]}, "run_times": {"this_property": ["Our DFT code, r²SCAN single point with Bader charges (8 atoms, 2,048 k-points, spin-polarised): 36 s on 16 vCPUs (AMD EPYC)."]}}